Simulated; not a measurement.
{"material": "amorphous Bi₆₅Ta₂₁Zr₁₄ oxide", "family": "optical oxide films and glasses", "design": {"base": "Bi", "second": "Ta", "second_percent": 21, "third": "Zr", "third_percent": 14, "fourth": null, "fourth_percent": 0}, "nominal_atomic_percent": {"Bi": 23.38, "O": 64.03, "Ta": 7.55, "Zr": 5.04}, "method": "One cell of this glass, which learned potentials quenched from the melt and DFT then relaxed. One cell's values scatter about the glass's. Springs kept the hot anions from pairing. So fast a quench leaves more disorder than a real glass has, and the composition may really crystallise or unmix. VASP then calculated the cells in r²SCAN+rVV10 at one k-point, without spin. A cell counts as relaxed if no force is over 0.15 eV/Å. A learned potential proposes how the ions follow a strain or a field, and directions in which it slides are pinned. That can leave one cell's modulus a fifth too high. The moduli are Voigt's averages, an upper bound. Neighbours are counted within 1.32 times the cation's usual distance to its three nearest anions, and their means are over the cations. The mean bond length averages each kind of bond's median. The formation energy is from the elements' crystals and molecules, whose runs had their own cutoff and k-meshes, with no correction. The electrons' responses are plain r²SCAN's. The spectrum is of independent electrons on a finer mesh, with the empty bands raised by HSE06's shift. Tauc's line is fitted where α is 30,000 to 200,000 per cm, and no gap is given where it ends well below the cells' lowest transitions. The index is at 633 nm, from ε∞ in a finite field, with that spectrum's dispersion.", "check_against_measurements": {"summary": "Against measurements on dense films and bulk glasses of oxides and oxynitrides, this method's mean error, and its root-mean-square error in a change, were: density 1% low and 5% (45 cases); Young's modulus 18% low and 21% (29 cases); index 1% high and 3% (34 cases); dielectric constant κ 3% low and 37% (76 cases); Tauc gap 13% low and 23% (31 cases, and 1 with no value). Over amorphous materials of all sorts, they were 1% high and 2% for 50 bond lengths, and 1% high and 13% for 53 coordination numbers. No formation energy or thermal conductivity was compared.", "properties": {"density": {"bar": "met", "least_change_taken_as_resolved": "12%"}, "Young's modulus": {"bar": "missed, with an error in a change of 21% (23% among films), against a bar of 11% and 64% for predicting no change", "least_change_taken_as_resolved": "26%"}, "refractive index": {"bar": "missed, with an error in a change of 4.1% among films, against a bar of 3.5% and 19% for predicting no change", "least_change_taken_as_resolved": "7%"}, "dielectric constant κ": {"bar": "missed, with an error in a change of 37% (45% among films), against a bar of 15% and 90% for predicting no change", "least_change_taken_as_resolved": "57%"}, "Tauc gap": {"bar": "missed, with an error in a change of 23%, against a bar of 9% and 39% for predicting no change", "least_change_taken_as_resolved": "26%"}, "mean bond length": {"bar": "missed, with an error in a change of 2.7% among films, against a bar of 2% and 22% for predicting no change", "least_change_taken_as_resolved": "4%"}, "mean coordination number": {"bar": "missed, with an error in a change of 13% (15% among films), against a bar of 10% and 69% for predicting no change", "least_change_taken_as_resolved": "17%"}}}, "atoms_in_the_cell": {"Bi": 24, "O": 66, "Ta": 8, "Zr": 5}, "density_g_per_cm3": 7.709, "youngs_modulus_gpa": 67.693, "mean_coordination": 5.432, "mean_bond_length_angstrom": 2.189, "formation_energy_ev_per_atom": -2.13, "bulk_modulus_gpa": 45.596, "shear_modulus_gpa": 27.022, "failures": [], "structure_from_the_learned_potential": {"cubic_cell_side_angstrom": 12.15, "positions_angstrom": {"Bi": [[0.503, 6.59, 8.718], [3.456, 1.594, 10.045], [6.618, 12.005, 4.091], [2.838, 5.018, 4.068], [10.569, 12.011, 4.124], [11.515, 4.178, 5.794], [8.905, 3.081, 3.206], [1.586, 7.87, 11.932], [8.375, 9.655, 1.644], [8.797, 5.951, 7.915], [9.839, 12.096, 9.595], [5.052, 8.715, 4.27], [1.979, 11.539, 4.644], [5.365, 4.94, 0.063], [6.455, 11.443, 10.051], [7.856, 9.233, 6.983], [0.57, 2.221, 2.27], [11.757, 10.617, 0.912], [1.567, 10.275, 9.554], [4.665, 8.498, 9.058], [5.795, 5.816, 5.859], [9.555, 5.248, 11.559], [11.466, 5.53, 2.304], [3.74, 11.045, 0.229]], "O": [[5.149, 0.408, 11.595], [0.515, 5.7, 10.597], [7.292, 10.037, 3.417], [9.799, 4.214, 1.632], [4.291, 6.181, 7.664], [0.688, 10.259, 3.467], [2.63, 2.846, 2.869], [5.268, 3.577, 10.565], [10.326, 10.033, 11.628], [0.522, 4.362, 0.816], [10.448, 1.652, 2.987], [9.072, 7.492, 5.931], [7.535, 4.696, 11.638], [2.822, 8.369, 1.652], [7.953, 7.799, 8.572], [3.62, 10.194, 7.849], [10.175, 0.712, 7.589], [7.118, 6.238, 3.964], [2.693, 4.385, 9.44], [10.029, 5.445, 4.105], [5.171, 10.705, 5.345], [3.736, 0.821, 6.506], [6.473, 4.637, 8.525], [9.64, 3.133, 6.005], [5.038, 0.319, 8.848], [0.142, 8.63, 1.484], [6.136, 8.137, 6.082], [5.352, 0.114, 2.081], [5.136, 2.634, 1.19], [9.071, 4.486, 9.554], [8.659, 0.511, 5.036], [4.742, 1.57, 4.191], [0.364, 2.414, 6.481], [4.898, 6.215, 10.374], [0.236, 4.557, 8.03], [7.531, 11.513, 0.502], [6.317, 10.392, 8.019], [4.575, 4.011, 5.009], [2.742, 8.358, 9.964], [6.288, 0.736, 6.418], [7.455, 1.89, 11.413], [0.585, 0.816, 3.891], [9.369, 7.977, 2.831], [0.061, 3.927, 3.533], [5.159, 9.891, 10.662], [2.874, 9.141, 4.336], [1.756, 1.619, 8.507], [1.882, 2.536, 11.392], [9.995, 10.865, 2.314], [9.222, 7.323, 11.379], [1.036, 6.871, 3.618], [3.117, 5.152, 0.114], [0.741, 11.458, 6.358], [4.26, 6.667, 4.7], [12.115, 8.472, 10.125], [7.627, 1.669, 2.227], [1.518, 9.991, 11.739], [7.907, 1.888, 8.65], [11.921, 11.862, 9.386], [2.75, 11.824, 10.622], [9.344, 10.163, 8.961], [10.539, 6.925, 8.714], [2.807, 0.49, 1.556], [1.955, 4.53, 5.881], [6.795, 3.097, 6.062], [4.166, 3.253, 7.576]], "Ta": [[1.579, 8.557, 3.046], [6.69, 0.993, 0.728], [4.8, 11.509, 7.136], [4.062, 1.666, 2.376], [1.672, 4.365, 11.463], [8.838, 6.871, 4.191], [5.042, 2.379, 6.007], [4.621, 4.944, 8.995]], "Zr": [[1.93, 3.482, 7.613], [10.075, 8.598, 10.137], [7.345, 3.342, 9.929], [8.338, 1.773, 6.674], [0.132, 0.712, 7.563]]}}, "structure_relaxed_by_dft": {"cubic_cell_side_angstrom": 11.977, "positions_angstrom": {"Bi": [[0.568, 6.536, 8.538], [3.439, 1.568, 9.978], [6.568, 11.767, 3.989], [2.699, 4.99, 3.947], [10.497, 11.8, 4.055], [11.364, 4.158, 5.708], [8.748, 3.083, 3.241], [1.544, 7.691, 11.745], [8.289, 9.435, 1.496], [8.67, 5.843, 7.736], [9.711, 11.93, 9.59], [4.915, 8.612, 4.15], [2.031, 11.44, 4.551], [5.381, 4.869, 0.162], [6.396, 11.297, 9.923], [7.774, 9.172, 6.864], [0.492, 2.245, 2.2], [11.631, 10.531, 0.853], [1.571, 10.104, 9.376], [4.659, 8.326, 8.942], [5.659, 5.767, 5.767], [9.554, 5.121, 11.388], [11.247, 5.6, 2.315], [3.71, 10.796, 0.265]], "O": [[5.081, 0.437, 11.435], [0.515, 5.663, 10.456], [7.201, 9.733, 3.329], [9.655, 4.195, 1.597], [4.213, 6.134, 7.582], [0.654, 10.244, 3.301], [2.589, 2.844, 2.8], [5.244, 3.533, 10.435], [10.144, 9.977, 11.368], [0.521, 4.444, 0.862], [10.272, 1.646, 2.917], [8.933, 7.465, 5.798], [7.503, 4.622, 11.467], [2.798, 8.21, 1.73], [7.866, 7.706, 8.467], [3.512, 10.037, 7.759], [10.035, 0.74, 7.529], [6.891, 6.23, 3.801], [2.684, 4.329, 9.376], [9.738, 5.341, 4.087], [5.009, 10.555, 5.256], [3.623, 0.847, 6.394], [6.441, 4.618, 8.381], [9.522, 2.954, 5.692], [4.946, 0.376, 8.724], [0.093, 8.495, 1.463], [6.028, 8.05, 5.963], [5.241, 0.048, 2.021], [5.136, 2.624, 1.175], [9.016, 4.364, 9.345], [8.544, 0.333, 5.029], [4.69, 1.521, 4.1], [0.385, 2.376, 6.379], [4.911, 6.184, 10.273], [0.244, 4.46, 7.996], [7.409, 11.277, 0.429], [6.171, 10.223, 7.922], [4.462, 3.96, 4.904], [2.696, 8.141, 9.806], [6.198, 0.698, 6.318], [7.47, 1.875, 11.313], [0.574, 0.913, 3.872], [9.339, 7.766, 2.669], [0.054, 3.951, 3.527], [5.115, 9.718, 10.586], [2.721, 9.101, 4.367], [1.75, 1.58, 8.417], [1.734, 2.476, 11.313], [9.851, 10.697, 2.224], [9.131, 7.213, 11.256], [0.93, 6.798, 3.673], [3.147, 5.029, 0.166], [0.75, 11.257, 6.25], [4.082, 6.612, 4.649], [11.944, 8.326, 9.996], [7.506, 1.47, 2.342], [1.538, 9.822, 11.601], [7.752, 1.74, 8.56], [11.79, 11.692, 9.307], [2.751, 11.604, 10.471], [9.151, 10.049, 8.787], [10.41, 6.849, 8.516], [2.708, 0.462, 1.54], [1.858, 4.535, 5.804], [6.738, 3.065, 5.956], [4.145, 3.24, 7.497]], "Ta": [[1.486, 8.473, 3.025], [6.629, 0.962, 0.745], [4.687, 11.344, 7.037], [3.984, 1.641, 2.314], [1.666, 4.312, 11.324], [8.622, 6.827, 4.074], [4.975, 2.358, 5.901], [4.596, 4.891, 8.916]], "Zr": [[1.919, 3.42, 7.522], [9.894, 8.451, 9.933], [7.291, 3.275, 9.78], [8.239, 1.658, 6.579], [0.132, 0.685, 7.462]]}}, "run_times": ["melt and quench on the learned potential PET-MAD-S 1.6 (with VASP's single points, to correct its pressure), 6 runs (97 to 103 atoms): 7,046 to 11,569 s each on 4 vCPUs (AMD EPYC).", "r²SCAN+rVV10 relaxation in VASP, 6 runs (97 to 103 atoms): 821 to 4,029 s each on 16 vCPUs (AMD EPYC).", "r²SCAN response to a field in VASP, 3 runs (103 atoms): 2,188 to 5,756 s each on 16 vCPUs (AMD EPYC).", "r²SCAN response to a field in VASP (again, by damped steps, as the Born charges had missed their sum rule), with no result: 6,790 s on 16 vCPUs (AMD EPYC).", "r²SCAN+rVV10 elastic constants in VASP, 6 runs (97 to 103 atoms): 980 to 1,805 s each on 16 vCPUs (AMD EPYC).", "HSE06 levels in VASP, 4 runs (97 to 103 atoms): 373 to 424 s each on 16 vCPUs (AMD EPYC).", "r²SCAN optical spectrum in VASP, 4 runs (97 to 103 atoms): 936 to 1,445 s each on 16 vCPUs (AMD EPYC).", "r²SCAN response to a field in VASP, with no result: 8,979 s on 16 vCPUs (AMD EPYC).", "r²SCAN response to a field in VASP (again, by damped steps, as the Born charges had missed their sum rule), 2 runs (103 atoms): 4,037 to 4,209 s each on 16 vCPUs (AMD EPYC).", "r²SCAN+rVV10 force constants in VASP (103 atoms): 745 s on 16 vCPUs (AMD EPYC)."]}